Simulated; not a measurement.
{"material": "amorphous Co₆₉P₂₀Mo₆B₅", "nominal_atomic_percent": {"B": 5.0, "Co": 69.0, "Mo": 6.0, "P": 20.0}, "how_its_cells_were_made": "The learned potential PET-OMat-S 1.0 cooled 4 melts of about 100 atoms (starting temperature 2400 to 2700 K) at 66 to 75 K/ps, with its pressure corrected to DFT's, to 45% of their starting temperature, and then to 300 K in a few ps. VASP, in r²SCAN at one k-point, with collinear spin from a ferromagnetic start, then relaxed each glass's atoms and volume at 0 K. So fast a quench leaves more disorder than a real glass has, and the composition may really crystallise or unmix.", "cell": "Number 4 of 4. One cell's values scatter about the glass's.", "atoms_in_the_cell": {"B": 5, "Co": 69, "Mo": 6, "P": 20}, "structure": {"method": "A learned potential's quench, relaxed in r²SCAN by VASP.", "cubic_cell_side_angstrom": 10.297, "positions_angstrom": {"B": [[4.06, 9.22, 2.79], [7.33, 1.66, 2.83], [0.95, 1.54, 7.73], [3.84, 2.28, 5.09], [6.44, 3.72, 7.91]], "Co": [[7.44, 7.24, 0.96], [8.99, 5.25, 10.14], [4.03, 6.48, 9.04], [4.83, 0.03, 10.12], [3.14, 0.36, 1.66], [1.21, 5.44, 5.6], [8.58, 3.0, 1.76], [10.06, 4.45, 3.79], [7.75, 3.46, 4.14], [8.66, 9.46, 0.13], [5.44, 0.47, 2.41], [3.84, 6.84, 3.0], [6.77, 5.61, 8.8], [10.03, 6.38, 7.9], [3.83, 8.28, 0.89], [7.34, 3.1, 9.54], [5.37, 3.02, 6.25], [1.31, 9.2, 7.56], [5.83, 5.61, 2.24], [4.57, 4.63, 7.77], [2.84, 0.88, 8.3], [5.21, 4.35, 10.19], [5.89, 1.77, 4.38], [2.06, 5.1, 7.75], [6.66, 4.96, 6.3], [0.56, 3.24, 6.73], [3.08, 2.91, 6.99], [3.7, 8.75, 8.5], [4.63, 0.79, 6.23], [9.39, 2.28, 8.45], [0.3, 0.33, 9.2], [9.09, 5.24, 5.76], [2.12, 3.66, 1.71], [5.57, 6.86, 4.81], [3.46, 5.65, 0.98], [3.93, 2.43, 2.99], [6.07, 3.05, 2.13], [8.04, 9.85, 2.58], [5.11, 2.22, 8.55], [9.71, 0.78, 6.59], [3.24, 0.46, 4.1], [7.25, 10.24, 6.6], [1.29, 9.05, 5.06], [8.15, 1.08, 4.58], [2.24, 9.59, 10.06], [7.8, 7.6, 3.55], [5.23, 8.69, 6.56], [10.11, 7.04, 4.26], [0.34, 0.84, 4.14], [1.87, 1.1, 6.02], [5.38, 4.2, 4.19], [8.4, 5.49, 2.43], [8.51, 4.4, 7.81], [3.63, 4.86, 5.55], [5.77, 8.2, 2.48], [0.47, 8.1, 9.62], [7.71, 2.46, 6.59], [0.5, 0.28, 1.43], [7.06, 1.2, 0.85], [9.04, 9.09, 7.89], [7.54, 0.74, 8.79], [0.41, 2.87, 0.21], [8.93, 9.25, 5.01], [2.02, 8.61, 2.74], [1.52, 5.88, 2.74], [4.48, 2.18, 0.65], [3.81, 8.5, 4.62], [3.31, 7.0, 6.59], [1.21, 5.48, 0.01]], "Mo": [[6.53, 8.31, 8.9], [2.9, 3.58, 9.49], [7.69, 7.45, 6.27], [1.91, 3.23, 4.47], [6.27, 9.47, 4.51], [9.86, 7.45, 1.59]], "P": [[7.22, 4.52, 0.9], [10.29, 4.57, 1.63], [9.08, 1.42, 0.21], [7.33, 5.62, 4.31], [10.16, 7.87, 6.32], [3.1, 9.56, 6.37], [2.15, 1.49, 0.02], [2.19, 7.05, 4.52], [0.27, 4.21, 8.71], [5.34, 6.78, 0.46], [5.49, 6.66, 7.22], [1.72, 1.66, 2.68], [1.9, 7.38, 0.9], [9.67, 2.65, 5.02], [10.15, 9.2, 3.18], [3.61, 4.64, 2.98], [8.69, 7.31, 9.41], [5.5, 0.04, 8.06], [1.93, 7.16, 8.36], [6.54, 9.39, 0.84]]}}, "density": {"method": "The volume that VASP's r²SCAN gave after the learned potential's quench.", "known_error": "Against 31 measured amorphous metals it was 3% high on average, and its root-mean-square error in a change was 9%.", "g_per_cm3": 8.08}}